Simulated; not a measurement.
{"formula": "Li2WO4", "space_group": "R-3", "property": "relaxed structure and ground state", "method": {"name": "rVV10", "program": "VASP 6.6.1", "in_general": "The crystal is relaxed with density functional theory in VASP, a plane-wave PAW code, using rVV10, a nonlocal van der Waals functional, with spin. DFT starts from a learned potential's guess (PET-MAD or PET-OMat) where that lies near the starting structure, and from the starting structure too where the guess goes far. A few collinear magnetic orders are tried wherever a moment survives, and the relaxation keeps the starting symmetry unless such an order lowers it. All this is at 0 K, for perfectly ordered crystals, without zero-point energy, spin–orbit coupling or a Hubbard U. VASP gives the energies, forces and stresses, and our own optimiser moves the atoms and the cell, with the stress corrected for the finite cutoff."}, "values": {"volume_Å3_per_atom": 13.7, "density_g_per_cm3": 4.53, "formation_energy_eV_per_atom": -2.429, "band_gap_eV": 4.92, "least_direct_gap_eV": 4.96, "magnetic_order": "none"}, "structure": {"cell": {"a": 14.401, "c": 9.611}, "sites": [["Li", "18f", 0.0192, 0.2111, 0.4137], ["Li", "18f", 0.0245, 0.2153, 0.0846], ["W", "18f", 0.0203, 0.2154, 0.7493], ["O", "18f", 0.0002, 0.3292, 0.7476], ["O", "18f", 0.0921, 0.2166, 0.9049], ["O", "18f", 0.0888, 0.214, 0.5926], ["O", "18f", 0.0965, 0.207, 0.2494]], "relaxed_in": "rVV10", "starting_structure": "a measured one from the Crystallography Open Database", "before_relaxation": {"space_group": "R-3", "cell": {"a": 14.361, "c": 9.602}, "sites": [["Li", "18f", 0.014, 0.205, 0.409], ["Li", "18f", 0.027, 0.214, 0.089], ["W", "18f", 0.0204, 0.2157, 0.7493], ["O", "18f", 0.001, 0.3285, 0.7498], ["O", "18f", 0.0909, 0.2147, 0.9007], ["O", "18f", 0.097, 0.2205, 0.5972], ["O", "18f", 0.0995, 0.2112, 0.25]]}}, "measured": ["Measured at an unlisted temperature: a = 14.361 Å and c = 9.602 Å (Zachariasen and Plettinger, Acta Crystallographica 14, 229, 1961; COD 2310515). The relaxed volume is 0.7% larger. In the measured cell, the relaxed fractional coordinates put every atom within 0.12 Å of its measured place."], "notes_on_the_results": {"notes": ["Relaxed Li₂WO₄: space group R-3, 42 atoms in the primitive cell, 13.70 Å³ per atom, 4.53 g/cm³", "Neighbours: Li1 and Li2 have 4 O at 1.93 to 1.99 Å [LiO₄ tetrahedron, angles 100 to 116°]. W has 4 O (2 at 1.80 and 2 at 1.81 Å) [WO₄ tetrahedron]. O1, O2, O3 and O4 have 1 W at 1.80 to 1.81 Å and 2 Li at 1.93 to 1.99 Å. The shortest Li–Li distance is 3.16 Å and Li–W 3.22 Å.", "Formation energy: −2.429 eV per atom, from bcc Li (space group Im-3m), bcc W (space group Im-3m) and O₂ molecules.", "Magnetism: no moments survive from a start with parallel spins.", "Band gap (rVV10): 4.92 eV, indirect, from a point near k = (0.07, 0, 0.19) to a point near k = (0.04, 0.95, 0.04). The least direct gap is 4.96 eV, at Γ. Here k is in the reciprocal axes of the conventional cell."]}, "run_times": {"this_calculation": ["The learned potential PET-MAD, first guess at the structure, which DFT may not use (42 atoms): 15 s on 4 vCPUs (AMD EPYC).", "VASP, rVV10 single point, 2 runs (42 atoms): 4.8 min (2×2×2 k-mesh, spin-polarised, light settings) and 6.1 min (32 k-points) on 32 vCPUs.", "The learned potential PET-OMat, finite-difference Hessian to precondition DFT's relaxation (42 atoms): 11 s on 4 vCPUs (Intel Xeon).", "VASP, rVV10 relaxation (42 atoms, 2×2×2 k-mesh, 4 steps): 5.5 min on 32 vCPUs (Intel Xeon).", "VASP, rVV10 single point with band energies (42 atoms, 3×3×3 k-mesh, bands at 98 k-points): 27 min on 32 vCPUs (Intel Xeon).", "Together these used 23 vCPU-hours."]}}